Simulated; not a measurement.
{"formula": "YNi5Al7", "space_group": "Imm2", "property": "orbital make-up of the electronic states", "method": {"name": "r²SCAN, with Löwdin's projections of the states", "program": "our DFT code", "known_error": "In our tests on 61 crystals, our DFT code and VASP agreed within 0.05 eV on a centre and 1 point on a share nine times in ten, but another choice of orbitals often changes a share by 10 to 60% of itself, and typically moves a centre by 0.1 eV, or by 0.3 for an early metal's d and 0.7 for a metal's p."}, "notes": ["Our DFT code projects the states on free atoms' orbitals, made orthogonal by Löwdin's method, and our own script averages over energy, so counts and shares are approximate.", "A shell's centre is the mean energy of the middle 80% of its filled states, over all its element's atoms, and its marks are the means around their 10% and 90% points. Its count includes its share of the bonds, so a formally empty shell has one too.", "Energies are from the Fermi level, and states are counted down to −12 eV, or −17 for Y 4d and Al 3p. A shell may have gaps between its marks, so its centre is a mean and needn't be a level. Weight in a distant band can pull a mark far out, and the centre too.", "Densities of states are of both spins, and are converged to about 5%, except beside narrow peaks and in dips. Those at the Fermi level are averaged over about 0.1 eV, so beside a steep edge they take in its tail.", "The rest of the states lies in shells that aren't named, such as most elements' outer s, or in no orbital, as between the atoms. Most metals' empty p shells aren't projected on, so their neighbours' counts and shares take in part of that weight.", "The d shell of Y is wide enough to take in part of the neighbours' states, so its weight in the filled states and at the Fermi level can be too high."], "values": {"filled_shells": {"Y 4d": {"electrons_per_atom": 2.5, "centre_eV": -2.61, "lower_mark_eV": -6.2, "upper_mark_eV": -0.3}, "Ni 3d": {"electrons_per_atom": 8.9, "centre_eV": -2.15, "lower_mark_eV": -3.7, "upper_mark_eV": -0.9}, "Al 3p": {"electrons_per_atom": 2.3, "centre_eV": -3.83, "lower_mark_eV": -7.9, "upper_mark_eV": -0.8}}, "states_at_the_fermi_level_per_eV_per_atom": 0.32, "mean_states_per_eV_per_atom_in_ranges_from_the_fermi_level": {"−1.5 to 0 eV": 0.89, "−0.3 to 0 eV": 0.49, "0 to 0.3 eV": 0.33, "0 to 1.5 eV": 0.31}, "shares_at_the_fermi_level_percent": {"Ni 3d": 45, "Al 3p": 34, "Y 4d": 12, "the rest": 9}, "states_at_the_fermi_level_per_eV_per_atom_of_its_element": {"Y 4d": 0.5, "Ni 3d": 0.38, "Al 3p": 0.2}}, "structure": {"cell": {"a": 4.943, "b": 8.594, "c": 8.43}, "sites": [["Y", "2a", 0, 0, 0], ["Ni", "2b", 0, 0.5, 0.276], ["Ni", "8e", 0.2481, 0.2587, 0.7528], ["Al", "2a", 0, 0, 0.3506], ["Al", "2a", 0, 0, 0.6634], ["Al", "2b", 0, 0.5, 0.7309], ["Al", "4d", 0, 0.2908, 0.4937], ["Al", "4d", 0, 0.346, 0.0203]], "relaxed_in": "r²SCAN", "starting_structure": "a calculated one from the Alexandria database"}, "ground_state": {"method": "r²SCAN", "program": "our DFT code", "energy_above_hull_meV_per_atom": 60, "magnetic_order": "none"}, "notes_on_the_results": {"notes": ["Within 1.5 eV of the Fermi level the density of states, per eV and atom and averaged over about 0.1 eV, is highest (1.80) at −1.30 eV. It stays above half of that from −2.98 to −1.02 eV, which reaches beyond those 1.5 eV. Within 1.5 eV of the Fermi level it is lowest (0.22) at +1.40 eV."]}, "run_times": {"this_property": ["Our DFT code, r²SCAN single point with density of states (13 atoms, 8×8×8 k-mesh, 15×15×15 k-mesh for the density of states): 70 s on 16 vCPUs (AMD EPYC)."]}}